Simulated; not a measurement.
{"formula": "Tl3BiS3", "space_group": "P2_1/m", "property": "electric field gradients and quadrupole couplings", "method": {"name": "r²SCAN+rVV10", "program": "dft", "known_error": "In our tests on 74 crystals, 83 quadrupole couplings of various elements lay typically 10% from the measured ones, and within 25% four times in five, though small ones can be far off."}, "notes": ["The gradients are for atoms at rest. Vzz is the tensor's principal value of largest size. A coupling is the size of eQVzz/h, for the isotope's tabulated quadrupole moment Q (Stone, IAEA, INDC(NDS)-0833, 2021, and for Bi arXiv:2503.19488). A site's number counts its element's sites in the structure's order. The gradients are calculated with harder PAW data than usual, which can change the gradients at elements other than Bi by about a tenth.", "Spin–orbit coupling is left out, which can move the gradients at and beside Tl and Bi. In our tests it moved some heavy elements' by next to nothing, and Bi's in Bi₂Se₃ by over half.", "The remaining notes are on the crystal's structure and ground state.", "The ground state's two gaps alone don't show whether spin–orbit coupling has inverted the bands.", "Without spin–orbit coupling, the gap in r²SCAN+rVV10 of a compound of Pb, Bi or Po can be far wider than the real one, as it is in PbTe and Bi₂Te₃.", "With spin–orbit coupling a gap in r²SCAN+rVV10 is usually too narrow, unless the bands are inverted, so it needn't be nearer the real one than the gap without."], "caution": "Some of these results are doubtful; see the notes after them.", "values": {"sites": {"Tl1": {"Vzz_1e21_V_per_m2": -7.25, "asymmetry": 0.72}, "Tl2": {"Vzz_1e21_V_per_m2": -12.8, "asymmetry": 0.41}, "Tl3": {"Vzz_1e21_V_per_m2": -10.4, "asymmetry": 0.13}, "Bi": {"Vzz_1e21_V_per_m2": -1.89, "asymmetry": 0.76, "Vzz_axis": "along c (towards a neighbouring S)", "isotope": "209Bi", "quadrupole_coupling_size_MHz": 19.3, "highest_NQR_line_MHz": 3.06}, "S1": {"Vzz_1e21_V_per_m2": 1.7, "asymmetry": 0.85, "isotope": "33S", "quadrupole_coupling_size_MHz": 2.86, "highest_NQR_line_MHz": 1.59}, "S2": {"Vzz_1e21_V_per_m2": 1.11, "asymmetry": 0.04, "isotope": "33S", "quadrupole_coupling_size_MHz": 1.87, "highest_NQR_line_MHz": 0.933}, "S3": {"Vzz_1e21_V_per_m2": -0.49, "asymmetry": 0.22, "isotope": "33S", "quadrupole_coupling_size_MHz": 0.822, "highest_NQR_line_MHz": 0.414}}}, "structure": {"cell": {"a": 8.456, "b": 4.102, "c": 11.733, "beta": 98.6}, "sites": [["Tl", "2e", 0.0997, 0.25, 0.3475], ["Tl", "2e", 0.1763, 0.25, 0.8557], ["Tl", "2e", 0.6724, 0.25, 0.8878], ["Bi", "2e", 0.6092, 0.25, 0.3824], ["S", "2e", 0.1634, 0.25, 0.6009], ["S", "2e", 0.5774, 0.25, 0.1442], ["S", "2e", 0.6265, 0.25, 0.6263]], "relaxed_in": "r²SCAN+rVV10", "starting_structure": "a calculated one from the Alexandria database"}, "ground_state": {"method": "r²SCAN+rVV10", "program": "dft", "energy_above_hull_meV_per_atom": 7, "magnetic_order": "none"}, "notes_on_the_results": {"notes": ["By Löwdin's projections, Bi's p orbital along the axis of Vzz holds 0.72 electrons, and the two across it 0.72 each on average. These counts move charge from anions to cations, so they compare only between sites with like neighbours, and to about 0.03 electron. In our tests an imbalance of under 0.2 electron followed the gradient poorly.", "Where the asymmetry is near 1, Vzz's sign and axis say little.", "The remaining notes are on the crystal's structure and ground state.", "Learned potentials relaxed some other structures of this formula and put them higher, and DFT didn't calculate them, so one may still be lower."]}, "run_times": {"this_property": ["r²SCAN+rVV10 single point with electric field gradients (14 atoms, 100 k-points, 800 eV cutoff): 20 s on 16 vCPUs (AMD EPYC).", "r²SCAN+rVV10 single point (14 atoms, 100 k-points): 8 s on 16 vCPUs (AMD EPYC).", "Together these used 7.5 vCPU-minutes."]}}